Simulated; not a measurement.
{"formula": "NaPbTi2O6", "space_group": "C2/c", "property": "orbital make-up of the electronic states", "method": {"name": "r²SCAN, with Löwdin's projections of the states", "program": "our DFT code", "known_error": "In our tests on 61 crystals, our DFT code and VASP agreed within 0.05 eV on a centre and 1 point on a share nine times in ten, but another choice of orbitals often changes a share by 10 to 60% of itself, and typically moves a centre by 0.1 eV, or by 0.3 for an early metal's d and 0.7 for a metal's p."}, "notes": ["Our DFT code projects the states on free atoms' orbitals, made orthogonal by Löwdin's method, and our own script averages over energy, so counts and shares are approximate.", "A shell's centre is the mean energy of the middle 80% of its filled states, over all its element's atoms, and its marks are the means around their 10% and 90% points. Its count includes its share of the bonds, so a formally empty shell has one too.", "What a shell has below the lowest energy that is counted, as in the 2s bands of N, O and F, is left out, so its count can be short.", "Energies are from the Fermi level, and states are counted down to −12 eV, or −17 for Pb 6s. A shell may have gaps between its marks, so its centre is a mean and needn't be a level. Weight in a distant band can pull a mark far out, and the centre too.", "Densities of states are of both spins, and are converged to about 5%, except beside narrow peaks and in dips. Those at the Fermi level are averaged over about 0.1 eV, so beside a steep edge they take in its tail.", "The rest of the states lies in shells that aren't named, such as most elements' outer s, or in no orbital, as between the atoms. Most metals' empty p shells aren't projected on, so their neighbours' counts and shares take in part of that weight.", "These states are calculated without spin–orbit coupling, which would split Pb 6p."], "caution": "The crystal's structure or ground state is in some doubt; see the notes after the results.", "structure": {"cell": {"a": 10.534, "b": 9.859, "c": 6.214, "beta": 111.44}, "sites": [["Na", "4e", 0, 0.2309, 0.25], ["Pb", "4e", 0, 0.5996, 0.25], ["Ti", "8f", 0.1931, 0.0828, 0.7286], ["O", "8f", 0.1186, 0.4182, 0.1487], ["O", "8f", 0.1332, 0.2496, 0.656], ["O", "8f", 0.1379, 0.0123, 0.9551]], "relaxed_in": "r²SCAN", "starting_structure": "a calculated one from the Alexandria database"}, "values": {"filled_shells": {"Pb 6s": {"electrons_per_atom": 1.4, "centre_eV": -6.7, "lower_mark_eV": -8.4, "upper_mark_eV": -0.3}, "Pb 6p": {"electrons_per_atom": 0.9, "centre_eV": -4.79, "lower_mark_eV": -5.3, "upper_mark_eV": -3.5}, "Ti 3d": {"electrons_per_atom": 2.0, "centre_eV": -4.28, "lower_mark_eV": -5.2, "upper_mark_eV": -3.0}, "O 2p": {"electrons_per_atom": 4.9, "centre_eV": -3.65, "lower_mark_eV": -5.1, "upper_mark_eV": -2.4}}, "states_at_the_fermi_level_per_eV_per_atom": 0.16, "mean_states_per_eV_per_atom_in_ranges_from_the_fermi_level": {"−1.5 to 0 eV": 0.067, "−0.3 to 0 eV": 0.16, "0 to 0.3 eV": 0.3, "0 to 1.5 eV": 0.067}, "shares_at_the_fermi_level_percent": {"O 2p": 47, "Pb 6s": 34, "Ti 3d": 13, "the rest": 6}, "states_at_the_fermi_level_per_eV_per_atom_of_its_element": {"Pb 6s": 0.54, "Pb 6p": 0.005, "Ti 3d": 0.1, "O 2p": 0.13}}, "ground_state": {"method": "r²SCAN", "program": "our DFT code", "energy_above_hull_meV_per_atom": 114, "magnetic_order": "none"}, "notes_on_the_results": {"notes": ["Within 1.5 eV of the Fermi level the density of states, per eV and atom and averaged over about 0.1 eV, is highest (0.35) at +0.20 eV. It stays above half of that from +0.03 to +0.33 eV. Within 1.5 eV of the Fermi level it is lowest (0.000) at +1.45 eV.", "The remaining notes are on the crystal's structure and ground state.", "The ground state's bands, in r²SCAN, touch or overlap only slightly, and that functional can close a real gap."]}, "run_times": {"this_property": ["Our DFT code, r²SCAN single point with density of states (20 atoms, 150 k-points, 1,200-point k-mesh for the density of states): 70 s on 16 vCPUs (Intel Xeon)."]}}